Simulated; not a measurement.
{"step": "RuCl4* + H* → RuCl3* + HCl*", "covered_by": "H*, 18 in the cell, or 16.7 a nm²", "face": "RuAl(100)", "about": "Part of a network of reactions for the thermal atomic layer deposition of RuAl on itself. The slab was cut from the crystal at rev-vdW-DF2's lattice (a = 2.993 Å), and is 8.8 Å thick, with its lowest 57% of atoms held and Al outermost. In rev-vdW-DF2 it had the lowest surface energy of 8 endings of 5 low-index faces that aren't polar, each in its smallest cell, at chemical potentials midway between those of the film's equilibria with its two neighbouring solids. In rev-vdW-DF2's tests of this slab with Cl, CO and an adatom, a finer k-mesh than the energies' moved an energy of adsorption by up to 0.02 eV (0.9%), a wider cell (where the site was the same) by 0.02 eV (0.9%), and more held layers by 0.02 eV (1.2%), where the percentages are of those energies' mean size.", "method": "Plane-wave PAW DFT in our DFT code. rev-vdW-DF2 made the structures and vibrations, from starts that learned potentials proposed, and r²SCAN+rVV10, optB88-vdW and RPBE are single points on those structures. optB88-vdW is close kin to rev-vdW-DF2, so their agreement shows little. RPBE has no dispersion, so it binds large fragments too weakly, to the slab and to each other. A star marks what is adsorbed. Energies are electronic, with no zero-point energy unless they say so. PET-MAD ran with D3 dispersion. The slab is Al48Ru36, with its lowest 48 atoms held, in a cell of 1.07 nm² by 25 Å, with a dipole correction. Its k-mesh is 2×2 shifted for structures and 3×3 for energies, which are extrapolated from a Gaussian smearing of 0.2 eV. Each energy had a search for lower electronic states. rev-vdW-DF2's also tested for a magnet, and the other methods have spin only where it found one. In a bond or a structure the slab's atoms are marked (s) and the layer's (l), and z is from the slab's highest atom under the layer alone. Atoms count as bonded within 1.22 times the sum of their covalent radii plus 0.1 Å, and hollows of different stacking aren't told apart. Wavenumbers are with the slab held still, so by the reduced mass the stretch of a bond to one of its atoms is too low, by up to about half where that atom is much the lighter. The layer is held still too, so the stretch of a heavy atom's bond to one of its light atoms can be several times too low. The layer's copies are spectators, and whatever the equation names is added to them. Every structure has that same count, which stay whole on the slab but are arranged anew, and its energy is taken against the layer alone, as its own search arranged it, which needn't be the lowest way. What is added can squeeze the spectators into the rest of a small cell, which can cost more than on a wide face at this coverage. Only a metal atom that is added, bare or in a complex, may bond to spectators, and not if one of its ligands is their like. Any other bond to one counts as another species, and so as another step. Whether such a layer would form, or last at a process's temperature, isn't tested here. Each reactant and product is at its lowest found, in a cell of its own with the whole layer. But RuCl4* was sought by landing the free molecule, so a lower form may lie behind a barrier. A path may pass through such a form, and the values still count from the given one.", "the_layer_alone_in_rev-vdW-DF2": {"copies_by_their_bonds": {"H to 1 Ru": 10, "H to 1 Al": 8}}, "search": "The learned potential PET-MAD began 36 scans and 80 guesses with the bonds half made, and refined the lowest. DFT tried 1 of its lowest paths, and a lower one may exist. Moves between sites, of the spectators too, are taken to be faster than the step.", "known_errors": ["Against 15 barriers of small molecules on Ru, Rh, Ir and NiAl, derived from measurements (three are those of functionals that match molecular beams, one of them RPBE), the mean absolute error was 0.41 eV (46% of the mean size) in rev-vdW-DF2, 0.50 (55%) in r²SCAN+rVV10, 0.35 (39%) in optB88-vdW and 0.16 (18%) in RPBE. On average rev-vdW-DF2 put the 7 from the gas 0.56 eV (77%) too low, the 5 splittings on the surface 0.29 eV (31%) too low and the 3 recombinations 0.28 eV (22%) too high. In rev-vdW-DF2, 29 differences between them of over 0.2 eV (0.87 on average) were 58% off, and 86% had the right sign. So rev-vdW-DF2 missed our pass mark (0.2 eV and 25%, with differences under 50% off and 85% right in sign). RPBE met it. Trends between faces are barely tested. No measured case had a halogen, a precursor or a large ligand, or was on Mo or a silicide.", "In all 26 whole reactions that were checked against tabulated enthalpies (of metal halides, carbonyls and RuO₄), all four methods put the way from the gaseous precursor to the film too far uphill, by a mean 1.6 to 1.9 eV a molecule (47% to 57% of the mean size). Their spread doesn't show this error, and how it's shared among the steps is unknown.", "That check is of clean faces. Among spectators only two values were checked, water's binding among O on Ru and CO's barrier to burning among O on Rh (with 0.44 of a layer, against the measured 0.5), and the mean absolute error was 0.18 eV (20% of the mean size) in rev-vdW-DF2, 0.33 (37%) in r²SCAN+rVV10, 0.18 (21%) in optB88-vdW and 0.27 (30%) in RPBE. These are too few for a pass.", "A lower arrangement may exist. A fragment that is no step's reactant has seldom had such a start.", "Of 161 random states and tops on covered faces, a search twice as long from another seed found one lower by over 0.1 eV for 29 (18%), by 1.12 eV at most, and only a higher one for 25. It found one for 1 of the 2 that had none.", "In 14 random cases with no spin in the narrower cells, VASP's r²SCAN+rVV10 gave the saddles' heights over their two ends within 0.008 eV of this program's on average (1.0% of their mean size), and 0.04 eV at worst."], "outcome": "On the lowest proposed path DFT couldn't converge this step's saddle, so the barrier is only an estimate, which may be too high or too low. The top is no stationary point: DFT relaxed it with its reacting coordinates held where PET-MAD's path was highest, and with springs on any other bond within the adsorbate that was about to part. ", "in_rev-vdW-DF2": {"apart": {"RuCl4*": "Ru to 1 Al; Cl to 1 Al (×4)", "H*": "H to 1 Al"}, "at_the_top": {"bonds_to_the_slab_Å": {"Ru1–Al(s)": [2.28, 2.4], "Cl2–Al(s)": [2.22], "Cl4–Al(s)": [2.15], "Cl5–Al(s)": [2.26], "H6–Al(s)": [1.8], "H6–Ru(s)": [1.83]}, "own_bonds_Å": {"Ru1–Cl2": 2.5, "Ru1–Cl3": 2.27, "Ru1–Cl5": 2.51}, "bader_charge_e": -2.95, "bader_charges_e": {"Ru1": -0.43, "Cl2": -0.65, "Cl3": -0.39, "Cl4": -0.69, "Cl5": -0.65, "H6": -0.15}, "work_function_eV": {"the_layer_alone": 5.74, "with_it": 6.39}, "wavenumbers_cm-1": "35 51 95 105 118 139 146 159 187 201 216 275 294 318 359 481 847 1320", "to_the_nearest_spectators_Å": ["H6–H(l) 1.13", "Cl4–H(l) 2.71", "Cl2–H(l) 2.72"]}}, "notes": ["The clean face's top is no saddle.", "Past the top further bonds part, to give RuCl2* + HCl* + Cl*, so the path doesn't end at the equation's products."], "doubts": ["Some of these results are doubtful; see the notes after them."], "notes_on_the_results": {"doubts": ["On PET-MAD 8 of 56 starts of RuCl4* broke up, so it may split where it reaches the slab, as most of those starts put it in a ready hole in the layer. Its state is only the lowest that stayed whole."]}, "run_times": ["a search for a fragment's layers with the learned potential PET-MAD (109 atoms): 948 s on 16 vCPUs (AMD EPYC).", "anneals by molecular dynamics, and relaxations with a learned potential, and not DFT (102 atoms): 107 s on one shared H100.", "relaxations with a learned potential, and not DFT (102 atoms): 1 s on one shared H100.", "rev-vdW-DF2 relaxation of a slab in our DFT code, 5 runs (102 atoms): 36 to 211 s each on 16 vCPUs (AMD EPYC, Intel Xeon).", "rev-vdW-DF2 single point on a slab in our DFT code, with a search for lower electronic states, 3 runs (102 to 108 atoms): 15 to 946 s each on 16 vCPUs (AMD EPYC, Intel Xeon).", "a search for a fragment's poses with the learned potential PET-MAD (89 atoms): 289 s on 16 vCPUs (AMD EPYC).", "a search for a step's saddles with the learned potential PET-MAD, 2 runs (90 to 108 atoms): 2,353 to 2,848 s each on 16 vCPUs (AMD EPYC).", "a search for a fragment's poses among spectators with the learned potential PET-MAD (107 atoms): 823 s on 16 vCPUs (AMD EPYC).", "rev-vdW-DF2 search for a saddle and its ends in our DFT code, with the learned potential PET-MAD choosing the steps (108 atoms): 5,857 s on 16 vCPUs (Intel Xeon).", "r²SCAN+rVV10 single point on a slab in our DFT code, with a search for lower electronic states, 2 runs (102 to 108 atoms): 147 to 301 s each on 16 vCPUs (AMD EPYC, Intel Xeon).", "optB88-vdW single point on a slab in our DFT code, with a search for lower electronic states, 2 runs (102 to 108 atoms): 41 to 51 s each on 16 vCPUs (AMD EPYC).", "RPBE single point on a slab in our DFT code, with a search for lower electronic states, 2 runs (102 to 108 atoms): 24 to 64 s each on 16 vCPUs (AMD EPYC, Intel Xeon).", "rev-vdW-DF2 force constants of an adsorbate by finite differences in our DFT code (108 atoms): 1,248 s on 16 vCPUs (Intel Xeon)."]}